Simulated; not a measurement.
{"material": "amorphous SiO₂/largely crystalline HfO₂ with an oxide layer of 75% Sr and 25% Pr", "family": "dipole layers between amorphous silica and largely crystalline hafnia", "design": {"dopant": "Sr", "codopant": "Pr", "share": 25}, "added_cations_1e14_per_cm2": {"Pr": 1.81, "Sr": 5.44}, "method": "Learned potentials made this structure. NEP89 quenched the two films, and PET-MAD relaxed them, and then, with every mass set to 25 u, melted the middle of the stack at 5000 K, held it at 3200 K for 4.5 ps, cooled it to 1400 K in 9 ps and then to 100 K, and relaxed it. r²SCAN in our DFT code at 500 eV (PAW, Γ point, dipole correction) then relaxed it for up to 12 steps, towards 0.12 eV/Å. Atoms tagged 0 stayed where the potentials put them, and those tagged 2 moved as one body. The undoped stacks' and crystalline oxides' values were calculated beforehand in our DFT code, with the same PAW files. A threshold shift is the vacuum step of a blank, which is the same stack with a layer of HfO₂, less this stack's. The learned potential is poor for open 4f shells, so it melted La in place of Pr, and only the DFT relaxation tells the two apart. There Pr is trivalent, with its 4f electrons held in the core, so their levels are left out of the gap.", "check_against_measurements": "This method missed its check: for six elements, differences between mean shifts were 0.32 V off, where 0.25 was allowed and predicting no change gives 0.44. That supports a large change's direction, and not its size. The other quantities are unchecked. No measured shift was compared for Pr. Measured with Sr alone, in other stacks: the most negative of five caps of unknown dose (Kirsch et al., Applied Physics Letters, 2008), whose shifts were 0.25 to 0.6 V in size (Sivasubramani et al., VLSI Symposium 2007).", "limits": "There is no silicon channel, gate metal or fixed charge, and the layer was put at the interface by hand. The potentials have no explicit long-range electrostatics. PET-MAD's energies favour large dipoles more than r²SCAN's do, so it probably exaggerates differences between layers. The slab's free faces can set its gap. The melt's height is fixed by an assumed volume for each oxide, which the added thickness mostly repeats.", "note": "This is one small glass. Its step scatters from glass to glass by 0.6 to 1.2 V, depending on the layer, so only the mean of many is a prediction. A state's shares are as our DFT code divides it among the atoms, and another division would give other shares.", "caution": "Some of these results are doubtful; see the notes after them.", "zero_of_the_shifts": "The blank only adds HfO₂ to HfO₂, which should shift nothing, yet its vacuum step lies 0.26 ± 0.05 V from that of the stack with no layer, for an unknown cause. So the zero of these shifts is unsure by about that much, and those from the blank were mostly more negative than the measured ones.", "threshold_shift_of_all_cells_V": {"mean": -0.888, "standard_error": 0.077, "cells": 127, "mean_from_the_stack_with_no_layer": -0.621}, "r2SCAN": {"vacuum_step_hafnia_less_silica_eV": 0.154, "slab_gap_eV": 3.781, "highest_filled_state_shares": {"O": 0.95, "Si": 0.0, "Hf": 0.05, "Sr": 0.0, "Pr": 0.0}, "lowest_empty_state_shares": {"O": 0.66, "Si": 0.16, "Hf": 0.05, "Sr": 0.07, "Pr": 0.06}, "threshold_shift_V": -1.208, "largest_force_left_eV_per_angstrom": 0.569, "dopants": {"Pr": {"effective_coordination_number": 5.58, "oxygen_bond_angstrom": 2.392, "share_of_its_oxygens_on_Si": 0.0, "share_of_its_oxygens_on_Hf": 0.91}, "Sr": {"effective_coordination_number": 5.14, "oxygen_bond_angstrom": 2.509, "share_of_its_oxygens_on_Si": 0.38, "share_of_its_oxygens_on_Hf": 0.62}}, "Si_O_Si_bridges": 45, "oxygens_on_one_Si": 6, "O_O_bonds": 0}, "structure_from_the_learned_potentials": {"cell_angstrom": [10.5, 10.5, 29.0], "elements": "O Si O O O Si Si Si Si O O Si O O Si O O Si O O O Si O O O O O Si Si Si O O O O O Si O Si O Si O O O Si Si O O O Si Si O O Si O Si O O O O O O Si O O Si O O O O O O Si Hf O O Hf O Hf O Hf O O Hf O Hf O O O O O Hf Hf Hf O O Hf O O O Hf O Hf O Hf O O O O Hf Hf Hf Hf O Hf O O O Hf O O O O O Hf O Hf O O O O Hf O O O O Hf O O O O O Hf O O O Sr Sr Sr O Sr O O Sr O O O O Sr Pr O Pr", "tags": "00010110100001111010110111100011010001011100000110011110100001100101011122221121112222111111222122112222111122111222211221212211111221112122221111111111111111111", "positions_angstrom": [[9.705, 2.914, 5.188], [5.353, 4.503, 6.599], [2.316, 9.972, 5.713], [5.818, 3.844, 10.595], [0.91, 6.389, 7.529], [9.73, 7.155, 11.748], [5.041, 10.465, 11.712], [0.956, 6.766, 5.93], [3.702, 8.358, 13.106], [6.154, 0.969, 7.794], [7.594, 1.298, 5.626], [10.492, 2.656, 8.339], [0.578, 3.699, 7.243], [7.59, 8.734, 10.108], [4.604, 2.723, 10.736], [1.461, 7.417, 9.709], [2.048, 9.916, 10.14], [9.18, 1.547, 5.965], [5.052, 10.146, 10.111], [6.654, 5.392, 6.22], [0.704, 3.911, 11.619], [1.801, 8.468, 10.842], [1.204, 1.643, 8.716], [0.706, 0.5, 12.797], [2.447, 8.123, 14.115], [5.209, 1.61, 11.807], [7.836, 9.619, 14.989], [7.882, 5.614, 7.225], [3.874, 9.891, 6.25], [2.011, 6.292, 8.714], [8.39, 4.399, 11.659], [6.571, 6.256, 9.963], [5.508, 2.968, 6.082], [2.495, 5.572, 12.436], [10.183, 0.298, 5.615], [0.75, 9.684, 6.178], [4.953, 0.424, 5.547], [7.859, 7.239, 9.508], [9.308, 1.839, 7.563], [2.15, 4.53, 11.271], [10.164, 0.187, 10.129], [3.3, 3.366, 11.353], [0.666, 5.363, 5.106], [6.073, 1.426, 6.229], [3.725, 6.947, 6.412], [9.153, 5.271, 6.38], [5.13, 4.514, 8.22], [2.209, 5.0, 9.678], [9.668, 3.619, 11.151], [10.303, 4.247, 5.922], [4.221, 5.457, 5.954], [9.839, 3.449, 9.549], [0.954, 0.098, 9.14], [8.777, 10.276, 12.193], [6.315, 4.745, 9.317], [3.804, 10.355, 7.814], [9.396, 2.11, 11.742], [2.442, 7.147, 5.476], [4.506, 8.368, 6.175], [0.769, 9.697, 7.812], [0.193, 8.203, 5.712], [7.75, 9.158, 11.688], [6.384, 9.757, 12.251], [7.91, 7.113, 7.876], [4.909, 0.551, 8.763], [3.147, 8.024, 11.591], [7.689, 4.542, 8.446], [4.355, 1.974, 9.345], [3.37, 6.848, 8.008], [3.972, 10.001, 12.828], [9.248, 6.758, 10.23], [10.096, 0.637, 11.704], [0.977, 6.521, 23.455], [0.969, 2.519, 21.887], [0.977, 5.044, 22.071], [4.475, 1.267, 23.467], [9.793, 9.053, 20.069], [0.183, 10.229, 18.511], [2.727, 5.371, 23.887], [0.784, 2.793, 19.602], [2.703, 3.484, 20.094], [5.011, 7.58, 13.587], [6.224, 3.93, 22.361], [6.227, 0.119, 23.894], [0.973, 1.264, 23.467], [7.973, 10.298, 22.073], [4.57, 8.874, 17.58], [9.366, 7.106, 18.167], [7.556, 3.638, 18.019], [6.594, 4.13, 14.198], [7.437, 4.085, 15.982], [3.042, 7.946, 18.52], [7.975, 6.52, 23.458], [4.472, 7.768, 21.88], [0.975, 10.299, 22.066], [1.364, 6.369, 13.963], [2.724, 2.561, 23.842], [7.97, 2.521, 21.882], [2.644, 8.718, 20.197], [5.967, 5.21, 18.608], [6.228, 7.81, 23.835], [7.974, 1.269, 23.466], [4.476, 10.295, 22.078], [2.725, 3.929, 22.366], [9.67, 3.928, 20.289], [8.168, 2.156, 15.448], [9.544, 1.464, 19.295], [7.182, 6.376, 19.537], [6.225, 9.182, 22.363], [9.724, 9.185, 22.352], [5.755, 10.195, 18.696], [7.86, 0.371, 16.391], [7.604, 9.405, 17.965], [4.476, 6.515, 23.462], [2.719, 7.813, 23.832], [9.717, 2.565, 23.843], [7.971, 7.77, 21.873], [10.42, 6.154, 16.81], [0.068, 7.345, 15.274], [9.726, 5.376, 23.885], [4.474, 5.044, 22.072], [1.704, 9.282, 17.571], [9.725, 7.816, 23.822], [4.582, 2.479, 19.776], [4.472, 2.517, 21.882], [2.724, 9.181, 22.358], [4.036, 0.754, 18.983], [6.357, 5.679, 16.665], [1.637, 6.538, 17.933], [6.466, 1.373, 19.629], [8.02, 8.116, 19.542], [9.726, 0.121, 23.883], [6.225, 5.369, 23.886], [9.216, 4.825, 15.855], [6.324, 9.046, 20.22], [8.003, 2.699, 19.723], [2.72, 0.119, 23.886], [2.484, 2.452, 16.156], [7.974, 5.048, 22.07], [0.977, 7.77, 21.869], [6.222, 2.562, 23.836], [9.723, 3.932, 22.366], [6.174, 3.845, 20.271], [0.4, 8.342, 11.752], [1.476, 1.221, 18.594], [10.302, 9.512, 14.482], [6.467, 5.754, 12.562], [0.369, 6.41, 20.017], [4.227, 6.204, 18.559], [0.159, 2.772, 15.856], [5.9, 0.583, 16.799], [0.637, 4.021, 18.022], [6.148, 7.981, 15.837], [4.767, 3.474, 18.085], [8.299, 7.774, 12.393], [1.468, 5.107, 15.426], [10.25, 6.102, 12.793], [7.373, 2.227, 13.098], [3.226, 0.576, 16.799], [9.927, 0.245, 16.722], [2.886, 4.51, 17.273]]}, "structure_after_r2SCAN": {"cell_angstrom": [10.5, 10.5, 29.0], "elements": "O Si O O O Si Si Si Si O O Si O O Si O O Si O O O Si O O O O O Si Si Si O O O O O Si O Si O Si O O O Si Si O O O Si Si O O Si O Si O O O O O O Si O O Si O O O O O O Si Hf O O Hf O Hf O Hf O O Hf O Hf O O O O O Hf Hf Hf O O Hf O O O Hf O Hf O Hf O O O O Hf Hf Hf Hf O Hf O O O Hf O O O O O Hf O Hf O O O O Hf O O O O Hf O O O O O Hf O O O Sr Sr Sr O Sr O O Sr O O O O Sr Pr O Pr", "tags": "00010110100001111010110111100011010001011100000110011110100001100101011122221121112222111111222122112222111122111222211221212211111221112122221111111111111111111", "positions_angstrom": [[9.705, 2.914, 5.188], [5.353, 4.503, 6.599], [2.316, 9.972, 5.713], [5.811, 3.842, 10.584], [0.91, 6.389, 7.529], [9.722, 7.213, 11.716], [5.02, 10.474, 11.693], [0.956, 6.766, 5.93], [3.823, 8.326, 13.059], [6.154, 0.969, 7.794], [7.594, 1.298, 5.626], [10.492, 2.656, 8.339], [0.578, 3.699, 7.243], [7.482, 8.75, 10.074], [4.607, 2.727, 10.737], [1.49, 7.415, 9.714], [2.077, 9.91, 10.133], [9.18, 1.547, 5.965], [5.056, 10.137, 10.099], [6.654, 5.392, 6.22], [0.704, 3.84, 11.622], [1.854, 8.459, 10.843], [1.204, 1.643, 8.716], [0.598, 0.634, 12.953], [2.593, 8.089, 14.08], [5.188, 1.608, 11.804], [8.02, 9.98, 14.788], [7.882, 5.614, 7.225], [3.874, 9.891, 6.25], [2.011, 6.292, 8.714], [8.42, 4.604, 11.456], [6.567, 6.263, 9.956], [5.508, 2.968, 6.082], [2.462, 5.638, 12.287], [10.183, 0.298, 5.615], [0.75, 9.684, 6.178], [4.953, 0.424, 5.547], [7.832, 7.264, 9.5], [9.308, 1.839, 7.563], [2.12, 4.513, 11.218], [10.236, 0.277, 10.191], [3.284, 3.364, 11.329], [0.666, 5.363, 5.106], [6.073, 1.426, 6.229], [3.725, 6.947, 6.412], [9.153, 5.271, 6.38], [5.13, 4.514, 8.22], [2.151, 4.955, 9.616], [9.628, 3.646, 11.152], [10.303, 4.247, 5.922], [4.221, 5.457, 5.954], [9.842, 3.406, 9.558], [0.971, 0.105, 9.156], [8.699, 10.332, 12.03], [6.322, 4.751, 9.328], [3.804, 10.355, 7.814], [9.282, 2.187, 11.838], [2.442, 7.147, 5.476], [4.506, 8.368, 6.175], [0.769, 9.697, 7.812], [0.193, 8.203, 5.712], [7.704, 9.16, 11.642], [6.358, 9.778, 12.277], [7.91, 7.113, 7.876], [4.909, 0.551, 8.763], [3.236, 8.036, 11.545], [7.689, 4.542, 8.446], [4.354, 1.969, 9.345], [3.37, 6.848, 8.008], [3.972, 9.993, 12.824], [9.28, 6.915, 10.164], [10.047, 0.722, 11.77], [1.26, 6.846, 23.234], [1.252, 2.844, 21.666], [1.26, 5.369, 21.851], [4.758, 1.592, 23.247], [10.087, 9.31, 19.849], [0.806, 10.441, 18.519], [3.01, 5.695, 23.667], [1.088, 3.113, 19.381], [2.999, 3.841, 19.897], [5.15, 7.576, 13.506], [6.507, 4.255, 22.14], [6.51, 0.444, 23.673], [1.256, 1.589, 23.246], [8.256, 10.622, 21.852], [4.919, 9.245, 17.224], [9.65, 7.089, 18.147], [7.83, 3.842, 17.831], [6.71, 3.768, 14.138], [7.743, 4.056, 15.788], [3.285, 8.241, 17.843], [8.258, 6.845, 23.237], [4.754, 8.092, 21.659], [1.258, 10.624, 21.845], [1.316, 6.49, 13.795], [3.007, 2.886, 23.621], [8.253, 2.845, 21.661], [2.455, 8.98, 19.438], [6.199, 5.396, 18.241], [6.51, 8.135, 23.614], [8.257, 1.593, 23.245], [4.759, 10.62, 21.858], [3.008, 4.253, 22.145], [9.956, 4.208, 20.063], [8.684, 2.219, 15.414], [9.986, 1.686, 19.204], [7.19, 6.709, 19.196], [6.508, 9.507, 22.142], [10.007, 9.51, 22.131], [6.094, 10.431, 18.536], [8.291, 0.474, 16.374], [7.794, 9.393, 17.722], [4.758, 6.84, 23.242], [3.002, 8.138, 23.612], [10.0, 2.889, 23.623], [8.254, 8.095, 21.652], [10.546, 6.12, 16.688], [0.089, 7.421, 15.162], [10.009, 5.7, 23.665], [4.757, 5.369, 21.852], [2.154, 9.739, 16.918], [10.008, 8.14, 23.602], [4.897, 2.752, 19.598], [4.754, 2.841, 21.662], [3.006, 9.506, 22.137], [4.394, 0.94, 18.991], [6.717, 5.76, 16.301], [1.864, 6.85, 17.403], [6.818, 1.615, 19.451], [8.312, 8.266, 19.357], [10.009, 0.445, 23.662], [6.508, 5.693, 23.665], [9.465, 4.88, 15.482], [6.663, 9.326, 20.053], [8.352, 2.91, 19.532], [3.003, 0.443, 23.666], [2.775, 2.709, 15.708], [8.257, 5.372, 21.849], [1.26, 8.094, 21.648], [6.505, 2.886, 23.616], [10.006, 4.257, 22.146], [6.455, 4.125, 20.016], [0.476, 8.34, 11.786], [1.959, 1.559, 18.453], [11.232, 9.648, 14.922], [6.553, 5.55, 12.644], [0.967, 6.794, 19.742], [4.488, 6.472, 17.938], [0.554, 2.954, 14.938], [6.338, 1.006, 16.739], [0.9, 4.331, 17.757], [6.537, 8.124, 15.671], [4.939, 3.619, 17.818], [8.282, 7.798, 12.349], [1.61, 5.184, 15.132], [10.208, 6.077, 12.68], [7.372, 1.557, 13.428], [3.758, 1.075, 16.735], [10.246, 0.238, 16.864], [3.08, 4.722, 16.929]]}, "notes_on_the_results": {"known_limit": "Where our DFT code holds a lanthanide's 4f shell in the core, it uses pslibrary's PAW files with an added f projector. That projector was set by agreement with VASP, so a repeat in VASP isn't wholly independent. "}, "run_times": ["melt and quench of 2 cells with the learned potential PET-MAD, 64 runs (161 atoms): 2,069 to 5,123 s each on 4 vCPUs (AMD EPYC, Intel Xeon).", "r²SCAN relaxation in our DFT code, 127 runs (161 atoms): 134 to 1,292 s each on 16 vCPUs (AMD EPYC, Intel Xeon).", "HSE06 single point in our DFT code, 4 runs (161 atoms): 418 to 782 s each on 16 vCPUs (AMD EPYC, Intel Xeon)."]}